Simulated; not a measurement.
{"formula": "MnRhPdAl", "space_group": "I-4m2", "property": "magnetocrystalline anisotropy and orbital moments", "method": {"name": "r²SCAN with spin–orbit coupling, in the projected form, by second variation, summed by tetrahedra", "program": "dft", "known_error": "On 20 ferromagnetic metals in our tests, given their measured structures and orders, it had the measured easy direction for 16 and the anisotropy constant within a factor of two for 10, but another order can reverse its sign. r²SCAN has no unique form for spins that can tilt. On 60 random magnets with small cells, in the DFT code but with smearing, older PAW data and coarser k-meshes, the spin–orbit part in its multicollinear form, which we trust less, differed from the projected form's by a median of 21%, and had the other sign for 6. In the projected form, second variation came within 10% of self-consistent runs for 56 of the 58 of those that had both."}, "notes": ["The remaining notes are on the crystal's structure and ground state.", "r²SCAN can give a metal moments that are too large, or that the real one lacks, and can choose the wrong order."], "caution": "Some of these results are doubtful; see the notes after them.", "values": {"anisotropy_constant_MJ_per_m3": -0.061, "anisotropy_energy_meV_per_magnetic_atom": -0.021, "easy_plane_at_right_angles_to": "c", "direction_is_clear_of_the_k_point_error": true, "orbital_moments_μB": {"spins along c": {"Mn": 0.017}, "spins along a": {"Mn": 0.015}}}, "structure": {"cell": {"a": 4.15, "c": 6.507}, "sites": [["Mn", "2a", 0, 0, 0], ["Rh", "2c", 0, 0.5, 0.25], ["Pd", "2d", 0, 0.5, 0.75], ["Al", "2b", 0, 0, 0.5]], "relaxed_in": "r²SCAN", "starting_structure": "a calculated one from the Alexandria database"}, "ground_state": {"method": "r²SCAN", "program": "dft", "energy_above_hull_meV_per_atom": 65, "magnetic_order": "antiferromagnetic"}, "notes_on_the_results": {"notes": ["In the calculated order, spins are parallel out to 4.15 Å, and opposed in all of the Mn–Mn pairs at 4.38 Å and in none at 5.87 Å. The real crystal's pattern can be another.", "Spin–orbit coupling is added to the collinear state by second variation. In r²SCAN the spin moments within atomic spheres are Mn ±3.97, Al ±0.05 μB.", "The spins lie in the plane at right angles to c. Along c they cost 0.0213 meV per magnetic atom more, so K = −0.061 MJ/m³, to within about 0.026 from the k-points and how they are summed.", "In meV per magnetic atom, the energy along a less that along c is made of +0.035 from spin–orbit coupling in second variation with smearing, −0.002 from removing the smearing and −0.054 from the dipolar fields between the atoms (without a sample's shape). Half the change in each element's spin–orbit energy is Mn −0.058, Rh +0.123, Pd −0.027, Al +0.001. That splits what two elements cause together equally between them, and would add up to the first part if second order were exact.", "Orbital moments are means over a site's atoms, projected on orthogonalised (Löwdin) atomic orbitals, in second variation, and positive where parallel to the atom's spin.", "The elements' parts nearly cancel, so second variation may be far off a self-consistent result.", "The dipolar part is summed over the spin density of the run without spin–orbit coupling. It leaves out each atom's field on itself, taking an atom to be all the points that lie nearest to it.", "In its projected form, r²SCAN sees the spin density only along the direction that is being tested, so a tilt of the spins away from that direction has no exchange field.", "The finest k-mesh has 3,456 points. The directions' energies are summed on it by tetrahedra, which have no smearing but converge more slowly with the k-mesh. The density, the spin and orbital moments and the elements' shares have a Gaussian smearing of 0.1 eV. The PAW data and the cutoff, of 528 eV, are the defaults of the DFT code.", "The anisotropy is for 0 K, and includes the dipolar energy. We haven't tested the orbital moments against measurements. The anisotropy belongs to the distorted crystal, and can be quite different in space group F-43m, with which the relaxation began.", "The remaining notes are on the crystal's structure and ground state.", "The crystal's relaxation began in space group F-43m with 4 atoms in the primitive cell, and didn't keep that symmetry.", "Against the structure on which the magnetic orders were first compared, the lowest one's relaxation strains the crystal by up to 6.9%."]}, "run_times": {"this_property": ["r²SCAN single point (8 atoms, 432 k-points, spin-polarised): 36 s on 4 vCPUs (Intel Xeon).", "NumPy and SciPy, dipolar sum over the spin density: 5 s on 4 vCPUs (Intel Xeon).", "r²SCAN single point with force-theorem magnetic anisotropy, continued from the converged state (8 atoms, 432 k-points, 3,456-point k-mesh for the non-self-consistent bands, spin-polarised): 4.8 min on 4 vCPUs (Intel Xeon).", "Together these used 22 vCPU-minutes."]}}